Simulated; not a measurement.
{"formula": "K2PaI8", "space_group": "C2/m", "property": "plasma frequency and Fermi velocity", "method": {"name": "r²SCAN+rVV10", "program": "The DFT code and BoltzTraP2 26.3.1", "known_error": "In our tests on 28 metals, its plasma frequencies missed the measured ones by 13% in the median and were mostly too high, most of all in the magnets Fe and FeSn, at 1.7 and 2.6 times the measured."}, "notes": ["BoltzTraP2 interpolated the bands from 7035 irreducible k-points. The sums over the Fermi surface are at 300 K, without spin–orbit coupling. The plasma frequency is Drude's, unscreened. All electrons are taken to have one mean free path λ, which isn't calculated. Correlations that make electrons heavier are left out.", "In reality an actinide's 5f bands are much changed by spin–orbit coupling and by correlation, which are left out, so these figures are only a rough guide wherever those bands reach the Fermi level.", "The remaining notes are on the crystal's structure and ground state.", "Few compounds of Pa have been made, so a missing competing phase is likelier than usual."], "caution": "Some of these results are doubtful; see the notes after them.", "structure": {"cell": {"a": 14.373, "b": 11.777, "c": 6.663, "beta": 105.86}, "sites": [["K", "4i", 0.29, 0, 0.9077], ["Pa", "2a", 0, 0, 0], ["I", "4i", 0.182, 0, 0.344], ["I", "4i", 0.4919, 0, 0.7384], ["I", "8j", 0.0864, 0.1785, 0.8002]], "relaxed_in": "r²SCAN+rVV10", "starting_structure": "a calculated one from the Alexandria database"}, "values": {"plasma_frequency_eV": 1.94, "rms_fermi_velocity_1e5_m_per_s": 5.3, "resistivity_times_mean_free_path_1e-16_ohm_m2": 143, "lowest_plasma_frequency_eV": 0.01, "highest_plasma_frequency_eV": 3.36, "resistivity_times_mean_free_path_along_best_axis_1e-16_ohm_m2": 47.6, "resistivity_times_mean_free_path_along_worst_axis_1e-16_ohm_m2": null}, "ground_state": {"method": "r²SCAN+rVV10", "program": "dft", "energy_above_hull_meV_per_atom": 76, "magnetic_order": "none"}, "notes_on_the_results": {"notes": ["The plasma frequency is 3.36 eV along c, 0.02 normal to the bc plane and 0.01 along b, with a root mean square of 1.94. On their own k-mesh, these sums have 0.25 states per eV and atom at the Fermi level.", "The resistivity times λ is 47.6 × 10⁻¹⁶ Ω m² along c, 67000 along b and over 100000 normal to the bc plane, with a harmonic mean of 143. A product of over 999 isn't given as a value, since it is only rough, and the k-mesh's noise can make it far too low.", "A plasma frequency under 0.2 eV may be mostly the k-mesh's noise.", "Its free electrons move almost only along one direction. Such a metal often opens a gap by a Peierls distortion, which needs a larger cell or less symmetry than the relaxation allows.", "The remaining notes are on the crystal's structure and ground state.", "In our runs, under 1% of the halogen-rich crystals that began from a measured structure were metals without moments. So the real crystal may distort, split its valences or take moments, and have a gap, though HSE06 seldom opened one in such a metal's own structure."]}, "run_times": {"this_property": ["r²SCAN+rVV10 single point with band energies, 17 runs (11 atoms, 90 k-points): from 19 s (bands at 128 k-points) to 2.0 min (bands at 1,202 k-points) on 16 vCPUs, summing to 20 min.", "BoltzTraP2, band interpolation and Boltzmann transport, 5 runs (11 atoms, 5 bands): from 3 s (128 irreducible k-points) to 33 s (2,405 irreducible k-points) on 4 vCPUs (AMD EPYC), summing to 50 s.", "BoltzTraP2, band interpolation and Boltzmann transport (11 atoms, 5 bands, 7,035 irreducible k-points): 2.0 min on 32 vCPUs (AMD EPYC).", "Together these used 6.5 vCPU-hours."]}}